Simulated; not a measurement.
{"formula": "C12H16FeN2O8", "space_group": "C2/m", "property": "band gap and magnetic moments under pressure", "method": {"name": "r²SCAN+rVV10, from cells of slightly less and more volume with the shape and atoms relaxed, at 0 K", "program": "dft", "known_error": "In our tests of r²SCAN on nine mostly stiff crystals without moments, the gap's dE/d ln V was on average 1.0 eV from the measured one and its dE/dP 7 meV per GPa, though a soft crystal's error per GPa can be many times that, and those tests say nothing of a magnet's slopes."}, "notes": ["Its molecules, chains or layers are only weakly bound to one another, so the modulus, and any slope per GPa, is rough.", "The remaining notes are on the crystal's structure and ground state.", "Without a U, the gap in r²SCAN+rVV10 of a compound with moments on an open d shell can be several times too narrow.", "r²SCAN+rVV10 can choose the wrong magnetic order, or give one to a crystal that really has none."], "caution": "The crystal's structure or ground state is in some doubt; see the notes after the results.", "values": {"gap_slope_with_pressure_meV_per_GPa": -64.3, "gap_slope_with_log_volume_eV": 1.13, "least_direct_gap_slope_with_log_volume_eV": 1.13, "log_moment_slope_with_log_volume": -0.14, "hydrostatic_bulk_modulus_GPa": 17.6}, "structure": {"cell": {"a": 13.939, "b": 6.61, "c": 8.437, "beta": 117.49}, "sites": [["N", "4i", 0.1492, 0, 0.2395], ["H", "4i", 0.07, 0, 0.3959], ["H", "4i", 0.2451, 0, 0.111], ["H", "4i", 0.4154, 0, 0.6861], ["H", "4i", 0.418, 0, 0.3873], ["H", "8j", 0.0985, 0.1625, 0.827], ["H", "8j", 0.1095, 0.3194, 0.9781], ["Fe", "2a", 0, 0, 0], ["C", "4i", 0.1482, 0, 0.3973], ["C", "4i", 0.2313, 0, 0.7287], ["C", "4i", 0.2417, 0, 0.5601], ["C", "4i", 0.2462, 0, 0.2407], ["C", "4i", 0.3417, 0, 0.5605], ["C", "4i", 0.3431, 0, 0.3967], ["O", "4i", 0.1365, 0, 0.712], ["O", "4i", 0.3163, 0, 0.876], ["O", "8j", 0.06, 0.224, 0.888]], "relaxed_in": "r²SCAN+rVV10", "starting_structure": "a measured one from the Crystallography Open Database"}, "ground_state": {"method": "r²SCAN+rVV10", "program": "dft", "energy_above_hull_meV_per_atom": 152, "band_gap_eV": 0.94, "magnetic_order": "antiferromagnetic", "kind_of_order_is_decided_in_this_method": false}, "notes_on_the_results": {"notes": ["With 2% less and more volume (steps of 0.02 in ln V), and the shape and atoms relaxed, in the same magnetic order, the pressure changes by +0.38 and −0.32 GPa, which is a bulk modulus of 17.6 GPa. Each 1% of volume changes a by 0.53%, b by 0.49% and c by 0.12%, and the angles too.", "The r²SCAN+rVV10 gap changes by −23 meV when squeezed and by +22 meV when stretched, so dE/d ln V is 1.13 eV and dE/dP is −64.3 meV per GPa.", "The gap stays direct, so the least direct gap has nearly the same slope.", "The integral of the spin density's size, which is 0.11 μB per atom, changes by +0.30% when squeezed and by −0.27% when stretched, so d ln m/d ln V is −0.14.", "The remaining notes are on the crystal's structure and ground state.", "Its volume ends 7% smaller than in the measured structure from which it began. The calculation leaves out thermal and zero-point expansion.", "The magnetic order is undecided, since the lowest states are too close to rank with confidence.", "The gap depends on the order: in r²SCAN+rVV10 and on the same k-points, another state, with a net moment of 4.0 μB per formula unit, has a gap that is 0.10 eV narrower."]}, "run_times": {"this_property": ["r²SCAN+rVV10 relaxation in a fixed cell, 9 runs (78 atoms, 64 k-points, spin-polarised): from 46 s (2 steps) to 3.3 min (8 steps) on 16 vCPUs (Intel Xeon), summing to 17 min.", "r²SCAN+rVV10 single point with band energies, 3 runs (78 atoms, 64 k-points, bands at 32 k-points, spin-polarised): 95 s to 2.4 min each on 16 vCPUs (Intel Xeon), summing to 5.6 min.", "Together these used 6.0 vCPU-hours."]}}